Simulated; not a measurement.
{"formula": "Fr3CoBr5", "space_group": "I4/mcm", "property": "effective masses", "method": {"name": "r²SCAN+U+rVV10 without spin–orbit coupling or phonons, as the bare bands' conductivity masses, averaged over each edge's carriers at 300 K", "program": "The DFT code and BoltzTraP2 26.3.1"}, "notes": ["A carrier's mass is the harmonic mean over directions.", "The distance to the next band is the least at one k-point, among the states within 0.1 eV of the edge.", "A density-of-states mass is that of one band with both spins which would hold as many carriers.", "Spin–orbit coupling on its heavy atoms can change the masses markedly.", "Spin–orbit coupling splits a degenerate valence top, and can make the holes' density-of-states mass lighter.", "The moments are held in their order, which a real crystal may have lost at 300 K. Another order, even of nearly the same energy, can halve or double a heavy mass.", "These masses can depend strongly on the U, and with the same U two codes differed by a quarter in one of our tests. Real carriers in such a crystal may hop as small polarons, which are left out.", "Coordinates of k are in the reciprocal axes of the conventional cell.", "The remaining notes are on the crystal's structure and ground state.", "Nearly all the compounds of Fr from which the hull is built are copies of like elements' compounds, so a missing competing phase is likelier than usual.", "In our tests on five chlorides and bromides, the gap in r²SCAN with a U was up to 1.5 eV too narrow.", "With spin–orbit coupling a gap in r²SCAN+U+rVV10 is usually too narrow, so it needn't be nearer the real one than the gap without.", "r²SCAN+U+rVV10 can choose the wrong magnetic order, or give one to a crystal that really has none."], "caution": "Some of these results are doubtful; see the notes after them.", "values": {"electron_mass_mₑ": 19, "electron_masses_by_direction_mₑ": {"in the ab plane": 42, "along c": 9.1}, "electron_density_of_states_mass_mₑ": 8.2, "effective_density_of_conduction_states_at_300_K_per_cm3": 5.9e+20, "conduction_bottom_at": "zone-boundary point k = (0, 0, 1)", "distance_to_the_next_conduction_band_of_its_spin_eV": 0.0, "distance_to_the_conduction_bottom_of_the_other_spin_eV": 1.14, "hole_mass_mₑ": 3.3, "hole_masses_by_direction_mₑ": {"in the ab plane": 2.4, "along c": 17}, "hole_density_of_states_mass_mₑ": 7.7, "effective_density_of_valence_states_at_300_K_per_cm3": 5.3e+20, "valence_top_at": "Γ", "distance_to_the_next_valence_band_of_its_spin_eV": 0.0, "distance_to_the_valence_top_of_the_other_spin_eV": 0.01}, "structure": {"cell": {"a": 9.655, "c": 15.264}, "sites": [["Fr", "4a", 0, 0, 0.25], ["Fr", "8h", 0.1586, 0.6586, 0], ["Co", "4b", 0, 0.5, 0.25], ["Br", "4c", 0, 0, 0], ["Br", "16l", 0.1438, 0.6438, 0.3417]], "relaxed_in": "r²SCAN+U+rVV10 (U = 2.3 eV on Co)", "starting_structure": "a guess, made by putting other elements into another crystal's structure, with its cell estimated from like compounds, by learned potentials and a fit to DFT's volumes"}, "ground_state": {"method": "r²SCAN+U+rVV10", "program": "dft", "energy_above_hull_meV_per_atom": 2, "magnetic_order": "ferromagnetic", "kind_of_order_is_decided_in_this_method": false}, "notes_on_the_results": {"notes": ["Two bands of one spin meet at the valence top, to within 5 meV.", "The remaining notes are on the crystal's structure and ground state.", "The magnetic order is undecided, since the lowest states are too close to rank with confidence.", "The gap depends on the order: in r²SCAN+U+rVV10 and on the same k-points, another state, with opposed spins and no net moment, has a gap that is 0.08 eV wider."], "on_the_method": {"known_error": "We have no test on magnets or on bands as narrow as its electrons' and holes', whose masses depend strongly on the functional and the U, and whose real carriers often hop as small polarons."}}, "run_times": {"this_property": ["r²SCAN+U+rVV10 single point with band energies, 7 runs (18 atoms, 75 k-points, spin-polarised): from 45 s (bands at 12 k-points) to 6.2 min (bands at 320 k-points) on 16 vCPUs (Intel Xeon), summing to 23 min.", "BoltzTraP2, band interpolation and Boltzmann transport (18 atoms, 22 bands, 414 irreducible k-points): 13 s on 4 vCPUs (AMD EPYC).", "Together these used 6.2 vCPU-hours."]}}